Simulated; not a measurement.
{"what": "Modifying a surface, as before an etch: added HCl, on bare α-quartz SiO₂(0001), closed by siloxane bridges", "coverage": "1 HCl molecule in the cell, which is 0.7 per nm², or 1/7 for each (1×1) cell of the unreconstructed face", "series": "The coverage changes, through 1, 2, 4, 5, 7 and 10 in the cell.", "method": "Plane-wave PAW DFT in our DFT code, with a smooth cutoff centred on 570 eV, a Γ-centred 2×2 mesh, a dipole correction, and Gaussian smearing of 0.02 eV, extrapolated to zero. Slabs and gases were relaxed in r²SCAN+rVV10. RPBE, rev-vdW-DF2 and HSE06 are single points on the r²SCAN+rVV10 structures and lattice, and of those only rev-vdW-DF2 has dispersion. The cell keeps the untreated lattice, so a modified layer can be strained. Energies have no zero-point, thermal or spin–orbit terms, and none is a barrier. Each slab's energy had a search for lower electronic states, spin-polarised ones included (a lighter one in HSE06). Each gas is the lowest of a few shapes, in each functional's own lowest spin, which needn't be the measured ground state.", "starting_surface": "H₁₄O₇₇Si₃₅, over 143.6 Å². The slab was cut from the bulk crystal, with five planes of Si. Its lowest layers are held at the bulk's places, and their cut bonds are capped with OH. Its top was annealed with the learned potential PET-MAD-S 1.6, and r²SCAN+rVV10 then chose among several forms. Its highest filled level lies at its back.", "search": "Basin hopping with short anneals, on the learned potentials PET-MAD-XS and PET-MAD-S (1.6), which have no spin, tried 4,151 structures, with the added atoms on the surface, in its bonds and beneath it. The lowest structures with other added elements were also tried here, first on a learned potential. The surface's own atoms could move, but none was added or lost. A structure didn't count if a molecule had come off (but for a hydride that hydrogen bonds hold), if two like added atoms had bonded, if one lay among the held atoms, or if it stood over 6 Å above the starting top. DFT calculated 4 of them and relaxed 4, with PET-MAD-S choosing the optimiser's steps. The lowest in this cell needn't be the real surface's form, nor one that it can reach.", "known_errors": "This surface's values haven't been checked against measurements. On elemental metals, r²SCAN+rVV10 overbound 14 measured adatoms by a mean 12% of their bonds (0.41 eV), and RPBE erred by 5%. Against nine measured enthalpies of reactions among main-group gases, the bare electronic energies were off by a mean 2% (0.16 eV) in r²SCAN+rVV10, 8% in RPBE, 5% in rev-vdW-DF2 and 2% in HSE06. Against four of tungsten's fluorides, which also lack spin–orbit coupling, r²SCAN+rVV10 overbound by a mean 7% (0.9 eV). Removal energies haven't been checked against measurements, and aren't etch rates. They can jump by several eV between coverages, with how well the hole heals. Of about 1,600 whose remaining atoms another calculation also reached, a fifth were over 10% lower with the rest in its lowest known form. RPBE's removal energies can be far below the others'. In one test each on Si, TiN and HfO₂, relaxing the slabs in RPBE at its own volume raised them by 1, 5 and 19% (up to 0.65 eV), which closed under a fifth of that difference. A second search, twice as hard and from another seed, ended over 0.05 eV a cell above or below the first in 3 of 78 plain overlayers, and in 33 of 76 rebuilt layers. Those 33 differed by a median 3% of the mean reaction energy (0.04 eV), and four by over 10%. On the same structures and one k-point, VASP differed from our DFT code by a mean 0.7% in both 173 reaction energies (0.01 eV) and 100 removal energies (0.03 eV). Lower structures can still have been missed. A rebuilt layer's shift of levels depends on the structure that its search ended in, which all the methods share. In 76 such layers a second search moved it by a mean 22% (0.24 eV) in r²SCAN+rVV10, and by up to 2 eV, with a change of sign. It moved 78 plain overlayers' shifts by a mean 4%, and seven of those by 0.05 to 0.5 eV.", "lowest_structure_in_r²SCAN+rVV10": "Back bonds broken in the cell: 1. Added atoms that lie beneath a neighbour, other than H on N, O or a halogen: 0. Atoms other than H, N, O, S and halogens that lie over 1.2 Å from the starting places that they best match: 1 Si (up to 1.4 Å). Still whole: 0 of the 1 HCl.", "reaction_energies_eV (negative is downhill)": [{"reaction": "HCl(g) → HCl(surface, split or whole)", "mean_from_the_starting_surface": {"r²SCAN+rVV10": -0.85, "RPBE": -0.68, "rev-vdW-DF2": -0.84, "HSE06": -0.72}, "methods_on_its_sign": "they agree"}], "the_modified_layer": {"about": "All in r²SCAN+rVV10, as means over each group. For the surface's own atoms, two numbers are the values before and after the modification. Bonds are judged by distance. A back bond joins two of the starting surface's atoms, other than H and terminal groups, and counts as broken once it's 25% longer or another atom has gone into it. ICOHP (more negative for a stronger covalent bond, and not a bond energy) and the bond order ICOBI come from our DFT code's own, still provisional projection, and compare only between bonds of the same elements. Bader's charges are left out where their basins are in doubt. Löwdin's depend on the projection, and show only trends.", "added_atoms": [{"atoms": "1 Cl, bonded to 1 Si", "height_over_those_Å": 1.94, "Bader_charge_e": -0.78, "Löwdin_charge_e": -0.21, "Cl–Si": {"length_Å": 2.01, "ICOHP_eV": -8.52, "ICOBI": 0.94}}, {"atoms": "1 H, bonded to 1 O", "height_over_those_Å": 0.31, "Bader_charge_e": 0.64, "Löwdin_charge_e": 0.39, "H–O": {"length_Å": 0.972, "ICOHP_eV": -9.63, "ICOBI": 0.72}}], "lowest_and_highest_added_atom_over_the_starting_top_Å": [-2.64, 2.68], "mean_distance_to_the_nearest_like_added_atom_Å": {"H": 12.88, "Cl": 12.88}, "the_surface's_atoms": [{"atoms": "1 O, bonded to 1 H of the added atoms", "rise_Å": -0.69, "Bader_charge_e": [-1.68, -1.5], "change_of_Löwdin_charge_e": 0.05, "back_bonds_an_atom": {"before": 2.0, "kept": 1.0, "broken": 1.0}, "kept_back_bonds": {"to": "Si", "length_Å": [1.623, 1.6], "ICOHP_eV": [-8.95, -9.46], "ICOBI": [0.75, 0.817]}}, {"atoms": "1 Si, bonded to 1 Cl of the added atoms", "rise_Å": 1.39, "Bader_charge_e": [3.35, 3.3], "change_of_Löwdin_charge_e": -0.14, "back_bonds_an_atom": {"before": 4.0, "kept": 3.0, "broken": 1.0}, "kept_back_bonds": {"to": "O", "length_Å": [1.607, 1.61], "ICOHP_eV": [-9.12, -8.79], "ICOBI": [0.758, 0.743]}}], "broken_back_bonds_in_the_cell": 1}, "levels_eV": {"about": "The edges are the highest filled and lowest empty levels on the mesh, from the vacuum over the top face. The whole slab's are often states of its untreated back, so the upper half's take only levels with a third or more of their weight above about the starting slab's middle, and can jump by 1 eV or more as a level crosses that share. They are a thin slab's, which may be surface states, and aren't the bulk's ionisation energy or electron affinity.", "edges": {"r²SCAN+rVV10": {"before": {"whole_slab": [-8.75, -2.26], "upper_half": [-8.84, -1.56]}, "after": {"whole_slab": [-8.47, -2.15], "upper_half": [-8.47, -2.15]}}, "HSE06": {"before": {"whole_slab": [-9.69, -1.99], "upper_half": [-9.74, -1.36]}, "after": {"whole_slab": [-9.37, -1.88], "upper_half": [-9.37, -1.31]}}}, "rise_of_the_vacuum_level_over_the_held_atoms'_potential": {"r²SCAN+rVV10": -0.13, "RPBE": -0.12, "rev-vdW-DF2": -0.13, "HSE06": -0.13}}, "other_structures": {"others_that_r²SCAN+rVV10_relaxed_to_within_0.01_to_0.2_eV_a_cell": 1}, "structure": {"about": "Relaxed in r²SCAN+rVV10, in Cartesian Å, and without its 49 deepest atoms.", "cell": [[12.878, 0.0, 0.0], [-6.439, 11.153, 0.0], [0.0, 0.0, 27.0]], "added": ["Cl -1.79 10.42 12.62", "H 4.20 0.64 7.29"], "others": ["Si -1.46 10.84 10.68", "O 6.34 0.54 10.50", "O 3.74 0.52 10.08", "O 1.74 2.18 9.96", "O 9.95 3.70 9.93", "O -3.78 8.61 9.93", "O 5.42 5.39 9.92", "O 0.82 6.96 9.91", "O 4.44 10.18 9.89", "O -0.88 2.10 9.87", "O 6.47 8.48 9.85", "O 2.81 5.29 9.84", "O -1.80 6.93 9.84", "O 7.36 3.68 9.82", "O -1.30 9.51 9.79", "O 1.78 10.01 9.78", "O -0.46 4.69 9.73", "O 4.23 3.07 9.72", "O 7.90 6.28 9.71", "O -5.93 11.04 9.71", "O 8.66 1.42 9.66", "O 3.29 7.88 9.62", "Si 7.54 0.28 9.46", "Si 3.22 1.87 9.41", "Si -1.45 3.50 9.32", "Si 0.46 1.45 9.31", "Si -2.31 8.36 9.30", "Si 5.91 9.89 9.30", "Si 6.88 5.12 9.29", "Si 7.83 7.84 9.29", "Si 4.15 4.62 9.29", "Si -0.48 6.23 9.28", "Si 2.27 6.70 9.27", "Si 8.68 2.97 9.26", "Si 3.16 9.44 9.22", "O 7.05 0.33 7.93", "O 3.08 1.69 7.78", "O -1.56 3.43 7.70", "O -2.42 8.26 7.70", "O 5.80 9.80 7.69", "O 0.52 1.62 7.69", "O 6.76 5.05 7.68", "O 7.90 7.97 7.67", "O 4.20 4.74 7.66", "O 2.14 6.59 7.66", "O -0.42 6.35 7.65", "O 8.77 3.14 7.64", "O 3.23 9.63 7.60", "O -1.80 10.98 6.98", "Si 1.83 1.47 6.74", "Si -3.65 7.87 6.73", "Si 5.52 4.66 6.71", "Si 10.10 3.06 6.71", "Si 0.89 6.25 6.70", "Si 4.57 9.46 6.69", "Si -0.23 11.02 6.63", "O 0.09 9.52 6.16", "O -3.62 6.36 6.14", "O 10.15 1.56 6.14", "O 5.54 3.15 6.14", "O 4.61 7.95 6.13", "O 0.91 4.75 6.11", "O -4.62 11.15 6.10", "O 1.99 2.51 5.53", "O 10.20 4.06 5.45", "O -3.59 8.84 5.45", "O 5.60 5.65 5.45", "O 6.62 0.89 5.44", "O 1.00 7.24 5.43", "O 4.72 10.43 5.43", "Si -3.97 10.30 4.89", "Si 1.54 3.93 4.89", "Si 0.63 8.71 4.89", "Si 6.14 2.33 4.89", "Si 5.22 7.11 4.89", "Si 10.74 0.74 4.89", "Si -3.05 5.52 4.89"]}, "run_times": ["r²SCAN+rVV10 relaxation of the starting surface in our DFT code, with other functionals' single points (126 atoms): 661 s on 16 vCPUs (AMD EPYC).", "r²SCAN+rVV10 relaxations of a gas in our DFT code, with other functionals' single points (2 atoms): 291 s on 8 vCPUs (AMD EPYC).", "relaxations with the treatment undone, on the learned potential PET-MAD-S (1.6): 42 s on 16 vCPUs (Intel Xeon 6975P-C).", "HSE06 single points in our DFT code, from r²SCAN+rVV10's states, 2 runs (126 to 128 atoms): 1,270 to 2,235 s each on 32 vCPUs (Intel Xeon).", "basin hopping on the learned potentials PET-MAD-XS and PET-MAD-S (1.6), 2 runs (128 atoms): 1,333 to 1,828 s each on 16 vCPUs (AMD EPYC).", "r²SCAN+rVV10 relaxations of a coverage's candidates in our DFT code, with other functionals' single points (128 atoms): 1,964 s on 16 vCPUs (AMD EPYC 9755).", "relaxations with a learned potential, and not DFT (128 atoms): 1 s on one shared H100.", "a look for atoms to remove, on the learned potential PET-MAD-S (1.6): 2 s on 16 vCPUs (Intel Xeon)."]}